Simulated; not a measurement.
{"reaction": "SnMe3(NEtMe) → SnMe3(NHMe) + C2H4", "what": "Loss of an alkene from NEtMe in (ethylmethylamido)trimethyltin, in the gas", "ligands": {"Me": "methyl", "NEtMe": "ethylmethylamido", "NHMe": "methylamido"}, "about": "Each species is calculated as one uncharged molecule in vacuum, in its lowest form found, whatever its form in a real solid, liquid or vapour. Molecules are chosen to fill series, and some have never been made.", "series": ["Loss of an alkene from NEtMe in MMe3(NEtMe), in the gas", "Loss of an alkene from X in SnMe3X, in the gas", "Loss of an alkene from NEtMe in Sn(NEtMe)Z3, in the gas"], "method": {"program": "The DFT code, in Gaussian basis sets, with all electrons and scalar relativity (X2C).", "structures": "Shapes, conformers and spins were searched with the learned potential OrbMol-v2. The lowest few of each spin were then relaxed in PBE0-D3(BJ), which also gave the harmonic vibrations. That used x2c-TZVPPall on C and H, and the energies' basis on other atoms.", "energies": "Single points on those structures, each with a search for lower electronic states, in x2c-TZVPPall (quadruple zeta from K on) with added diffuse functions, and with no counterpoise correction. Open shells are unrestricted, and so is a singlet where that lowers it. Each species has the spin that is lowest in ωB97M-V, which is the main method. ωB97M(2) is a double hybrid.", "CCSD(T)": "On restricted Hartree–Fock orbitals, in x2c-TZVPPall, plus MP2's change on going to x2c-QZVPPall with added diffuse functions. Hf to Hg instead have cc-pwCVTZ-PP and cc-pwCVQZ-PP, with core potentials. The valence is correlated, with any shells just under it, and the rest is frozen. It isn't extrapolated to a complete basis.", "thermal_terms": "An ideal gas at 1 bar, of rigid rotors with PBE0-D3(BJ)'s unscaled harmonic vibrations. The entropy of modes under about 100 cm⁻¹ is damped by Grimme's formula. Only one conformer counts, so entropies and free energies of floppy molecules are rough. All the methods share these terms, and the spin–orbit shift.", "charges_and_bond_orders": "Intrinsic charges and spin populations come from the DFT code's own form of intrinsic atomic orbitals, and bond orders are Wiberg–Mayer indices in similar orbitals.", "spin_orbit_coupling": "Its shift is that of self-consistent two-component PBE0, in a triple-zeta basis with spin–orbit core potentials on heavy atoms. A light degenerate radical has its first-order lowering instead, and a free F, Cl or Br atom has its hydride's shift plus that lowering (an atom's from the DFT code's built-in PBE atom)."}, "check_against_measurements": "This kind of step is unchecked, as the check had no such case. On 16 measured enthalpies of reductive elimination (of H2, CH4, SiH4 or a halogen, mostly from groups 13 and 14), ωB97M-V is off by a mean of 11 kJ/mol (3.7%), and passes the marks that were set beforehand.", "check_of_the_search": "Of 139 random reactions that were searched again, with 2.5 times the effort and other random starts, 0 of 263 species and 2 of 32 saddles came out over 4 kJ/mol lower. The largest fall in a barrier was 41 kJ/mol (13%). The reaction enthalpies moved by a mean of 0.1 kJ/mol (0.04%). That leaves out 1 whose repeat hadn't ended.", "products_less_reactants": {"enthalpy_at_298_K_kJ_per_mol": {"ωB97M-V": 79.8, "PBE0-D3(BJ)": 92.1, "r²SCAN-D4": 84.0, "ωB97M(2)": 81.6, "CCSD(T)": 76.7}, "agreement": "The 5 values agree on its sign. They span 15 kJ/mol, or 19% of ωB97M-V's.", "its_parts_kJ_per_mol": {"ωB97M-V electronic energy": 89.7, "spin–orbit shift": 0.0, "PBE0-D3(BJ) zero-point energy": -14.3, "heating to 298 K": 4.3}, "PBE0-D3(BJ)_entropy_at_298_K_J_per_mol_K": 176, "ωB97M-V_Gibbs_energy_at_1_bar_kJ_per_mol": {"298 K": 27, "500 K": -9, "700 K": -44}, "D3(BJ)_dispersion's_part_of_PBE0's_value_kJ_per_mol": 15.3}, "barrier": {"path": "One step, in the reactant's spin, in which a hydrogen moves from the alkyl group's second carbon to the ligand's donor atom, whose bond to that group breaks. No other mechanism was searched, and one may be faster.", "search": "It's the lowest found in 24 tries with the learned potential OrbMol-v2, refined in PBE0-D3(BJ). Only the potential's own saddle, which lies close by, was followed downhill to both sides.", "check_against_measurements": "This kind of step is unchecked, as the check had no such case. A check on 9 measured activation energies (of β-hydride elimination from alkyls of B, Al and Ga, and of the decay of SiH4, Si2H6 and GeH4) missed its marks, as only 5 gave a saddle in PBE0. With ωB97M-V added for such saddles, 9 of the same cases give one, and ωB97M-V is off by a mean of 10 kJ/mol (6.3%), and most on Si2H6, whose saddle lies under its products. Its changes between like molecules are 83% off, and too few are clear for a verdict.", "from_the_separate_reactants_to_the_saddle_without_tunnelling": {"enthalpy_at_298_K_kJ_per_mol": {"ωB97M-V": 250.6, "PBE0-D3(BJ)": 242.2, "r²SCAN-D4": 238.2, "ωB97M(2)": 251.6, "CCSD(T)": 249.7}, "agreement": "The 5 values agree on its sign. They span 13 kJ/mol, or 5% of ωB97M-V's.", "its_parts_kJ_per_mol": {"ωB97M-V electronic energy": 266.4, "spin–orbit shift": 0.0, "PBE0-D3(BJ) zero-point energy": -16.2, "heating to 298 K": 0.5}, "PBE0-D3(BJ)_entropy_at_298_K_J_per_mol_K": 8, "ωB97M-V_Gibbs_energy_at_1_bar_kJ_per_mol": {"298 K": 248, "500 K": 248, "700 K": 248}, "D3(BJ)_dispersion's_part_of_PBE0's_value_kJ_per_mol": -0.5}, "saddle_in_PBE0-D3(BJ)": {"imaginary_wavenumber_cm⁻¹": 1124, "breaking": [{"bond": "C–H", "length_Å": 1.674, "order": 0.32}, {"bond": "N–C", "length_Å": 1.545, "order": 0.88}], "forming": [{"bond": "N–H", "length_Å": 1.161, "order": 0.55}], "moving_hydrogen's_intrinsic_charge_e": 0.27, "centre's_intrinsic_charge_e": 1.25, "atoms_Å": "Sn 0.000 0.000 0.000; C 2.021 0.607 -0.362; H 2.425 1.107 0.519; H 2.063 1.295 -1.205; H 2.635 -0.266 -0.584; C -0.202 -1.484 1.516; H 0.506 -2.294 1.343; H -0.016 -1.051 2.498; H -1.212 -1.891 1.482; C -1.328 1.659 0.236; H -1.137 2.159 1.186; H -2.359 1.308 0.225; H -1.188 2.379 -0.570; C -1.328 -3.214 -1.740; C -0.108 -2.383 -1.969; N -0.686 -0.967 -1.754; C -0.730 -0.157 -2.971; H -1.662 -1.579 -1.613; H -1.597 -3.872 -2.564; H -1.330 -3.760 -0.796; H 0.732 -2.518 -1.277; H 0.288 -2.423 -2.986; H 0.272 0.089 -3.327; H -1.250 -0.722 -3.752; H -1.277 0.770 -2.795"}}, "rates": {"method": "Transition-state theory for this one path, with no tunnelling or recrossing. It's capped where the step or its reverse would outrun the collisions of hard spheres 5 Å across. It's the forward rate alone, in the high-pressure limit, so a small molecule at a reactor's pressure can be far slower, and a surface far faster. The rates aren't checked against measurements, and an error of 10 kJ/mol changes one 8-fold at 300 °C. The methods share their entropies, whose error can be tenfold too, and isn't in the spread.", "200 °C": {"log10_of_the_rate_per_s": {"ωB97M-V": -14.4, "PBE0-D3(BJ)": -13.4, "r²SCAN-D4": -13.0, "ωB97M(2)": -14.5, "CCSD(T)": -14.3}, "spread_across_methods_in_powers_of_ten": 1.5, "in_ωB97M-V": {"set_by": "the saddle", "ΔH_kJ_per_mol": 251, "log10_of_the_prefactor_of_exp(−ΔH/RT)_per_s": 13.3}}, "300 °C": {"log10_of_the_rate_per_s": {"ωB97M-V": -9.5, "PBE0-D3(BJ)": -8.7, "r²SCAN-D4": -8.4, "ωB97M(2)": -9.6, "CCSD(T)": -9.4}, "spread_across_methods_in_powers_of_ten": 1.2, "in_ωB97M-V": {"set_by": "the saddle", "ΔH_kJ_per_mol": 251, "log10_of_the_prefactor_of_exp(−ΔH/RT)_per_s": 13.4}}, "400 °C": {"log10_of_the_rate_per_s": {"ωB97M-V": -6.1, "PBE0-D3(BJ)": -5.4, "r²SCAN-D4": -5.1, "ωB97M(2)": -6.1, "CCSD(T)": -6.0}, "spread_across_methods_in_powers_of_ten": 1.0, "in_ωB97M-V": {"set_by": "the saddle", "ΔH_kJ_per_mol": 251, "log10_of_the_prefactor_of_exp(−ΔH/RT)_per_s": 13.4}}}, "species": [{"species": "SnMe3(NEtMe)", "name": "(ethylmethylamido)trimethyltin", "formula": "C6H17NSn", "spin": "singlet", "starts_relaxed": {"by the learned potential": 32, "by DFT, until clearly higher": 3}, "in_PBE0-D3(BJ)": {"bonds_to_the_centre": [{"ligand": "Me", "count": 2, "distances_Å": {"Sn–C": 2.142}, "bond_order": 0.88, "relaxed_force_constant_N_per_m": 216, "ligand's_intrinsic_charge_e": -0.28}, {"ligand": "Me", "count": 1, "distances_Å": {"Sn–C": 2.152}, "bond_order": 0.84, "relaxed_force_constant_N_per_m": 206, "ligand's_intrinsic_charge_e": -0.3}, {"ligand": "NEtMe", "count": 1, "distances_Å": {"Sn–N": 2.056}, "bond_order": 0.78, "relaxed_force_constant_N_per_m": 241, "ligand's_intrinsic_charge_e": -0.39}], "angles_degrees": {"C–Sn–C": [110, 111], "C–Sn–N": [105, 109, 110]}, "centre's_charge_e": {"intrinsic": 1.26, "Bader": 1.74}, "dipole_moment_D": 0.82, "highest_filled_level_eV": -5.69, "orbital_gap_eV": 5.34, "zero_point_energy_kJ_per_mol": 571.8, "entropy_at_298_K_J_per_mol_K": 498, "strongest_harmonic_infrared_bands_[cm⁻¹,km/mol]": [[775, 130], [2906, 92], [2925, 120], [2984, 72], [3110, 65]], "atoms_Å": "Sn 0.000 0.000 0.000; C 0.001 0.848 1.967; H -0.887 0.524 2.510; H 0.886 0.542 2.524; H -0.011 1.936 1.900; C 1.870 0.354 -1.005; H 2.049 1.424 -1.112; H 1.856 -0.098 -1.996; H 2.688 -0.083 -0.432; C -1.653 0.759 -1.132; H -2.571 0.278 -0.795; H -1.743 1.835 -0.982; H -1.521 0.561 -2.194; C -0.651 -2.477 -2.111; C -0.010 -2.920 -0.813; N -0.262 -2.019 0.288; C 0.278 -2.550 1.517; H -0.512 -3.235 -2.883; H -0.209 -1.551 -2.488; H -1.722 -2.311 -1.978; H 1.072 -3.077 -0.980; H -0.411 -3.908 -0.542; H 1.370 -2.710 1.491; H -0.178 -3.523 1.743; H 0.060 -1.889 2.358"}}, {"species": "SnMe3(NHMe)", "name": "trimethyl(methylamido)tin", "formula": "C4H13NSn", "spin": "singlet", "starts_relaxed": {"by the learned potential": 24, "by DFT, until clearly higher": 1}, "in_PBE0-D3(BJ)": {"bonds_to_the_centre": [{"ligand": "Me", "count": 2, "distances_Å": {"Sn–C": 2.14}, "bond_order": 0.88, "relaxed_force_constant_N_per_m": 217, "ligand's_intrinsic_charge_e": -0.28}, {"ligand": "Me", "count": 1, "distances_Å": {"Sn–C": 2.153}, "bond_order": 0.84, "relaxed_force_constant_N_per_m": 206, "ligand's_intrinsic_charge_e": -0.31}, {"ligand": "NHMe", "count": 1, "distances_Å": {"Sn–N": 2.042}, "bond_order": 0.81, "relaxed_force_constant_N_per_m": 252, "ligand's_intrinsic_charge_e": -0.4}], "angles_degrees": {"C–Sn–C": [110, 112, 113], "C–Sn–N": [105, 111]}, "centre's_charge_e": {"intrinsic": 1.28, "Bader": 1.74}, "dipole_moment_D": 0.96, "highest_filled_level_eV": -6.08, "orbital_gap_eV": 5.69, "zero_point_energy_kJ_per_mol": 423.3, "entropy_at_298_K_J_per_mol_K": 455, "strongest_harmonic_infrared_bands_[cm⁻¹,km/mol]": [[484, 79], [777, 156], [1115, 88], [2964, 102], [3043, 47]], "atoms_Å": "Sn 0.000 0.000 0.000; C -2.008 0.055 -0.737; H -2.702 -0.283 0.033; H -2.102 -0.598 -1.605; H -2.280 1.070 -1.027; C 0.253 1.278 1.713; H -0.471 1.019 2.485; H 0.110 2.323 1.435; H 1.257 1.162 2.122; C 1.456 0.466 -1.498; H 2.461 0.351 -1.093; H 1.339 -0.209 -2.345; H 1.336 1.493 -1.842; C 1.626 -2.311 1.068; N 0.347 -1.953 0.485; H 1.743 -3.399 1.110; H 2.436 -1.937 0.436; H 1.803 -1.923 2.083; H -0.414 -2.370 1.003"}}, {"species": "C2H4", "name": "ethylene", "formula": "C2H4", "smiles": "C=C", "spin": "singlet"}], "run_times": ["search over shapes, conformers and spins, with the learned potential OrbMol-v2, 3 runs (6 to 25 atoms): 14 to 255 s each on 4 vCPUs (AMD EPYC).", "PBE0-D3(BJ) relaxations and vibrations, in the DFT code, 2 runs (19 to 25 atoms): 147 to 475 s each on 8 vCPUs (AMD EPYC).", "single points in four functionals, with PBE0's charges and bond orders, in the DFT code, 3 runs (19 to 25 atoms): 113 to 206 s each on 8 vCPUs (AMD EPYC).", "PBE0-D3(BJ) relaxations and vibrations, in the DFT code (6 atoms): 10 s on 4 vCPUs (AMD EPYC).", "single points in four functionals, with PBE0's charges and bond orders, in the DFT code (6 atoms): 17 s on 4 vCPUs (AMD EPYC).", "PBE0 single points without and with spin–orbit coupling, in the DFT code, 3 runs (19 to 25 atoms): 14 to 28 s each on 8 vCPUs (AMD EPYC).", "CCSD(T) in a triple-zeta basis, and MP2 in a quadruple-zeta one, in the DFT code, 2 runs (25 atoms): 528 to 675 s each on 32 vCPUs (AMD EPYC, Intel Xeon).", "CCSD(T) in a triple-zeta basis, and MP2 in a quadruple-zeta one, in the DFT code (19 atoms): 256 s on 16 vCPUs (AMD EPYC).", "PBE0 single points without and with spin–orbit coupling, in the DFT code (6 atoms): 3 s on 4 vCPUs (AMD EPYC).", "CCSD(T) in a triple-zeta basis, and MP2 in a quadruple-zeta one, in the DFT code (6 atoms): 5 s on 4 vCPUs (AMD EPYC).", "search for the saddle point, with the learned potential OrbMol-v2 (25 atoms): 777 s on 4 vCPUs (AMD EPYC).", "PBE0-D3(BJ) saddle search and vibrations, in the DFT code (25 atoms): 227 s on 8 vCPUs (AMD EPYC)."]}